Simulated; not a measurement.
{"formula": "BaSr3Si2", "space_group": "Pmc2_1", "property": "electric field gradients and quadrupole couplings", "method": {"name": "r²SCAN", "program": "dft", "known_error": "In our tests on 74 crystals, 83 quadrupole couplings of various elements lay typically 10% from the measured ones, and within 25% four times in five, though small ones can be far off."}, "notes": ["The gradients are for atoms at rest. Vzz is the tensor's principal value of largest size. A coupling is the size of eQVzz/h, for the isotope's tabulated quadrupole moment Q (Stone, IAEA, INDC(NDS)-0833, 2021). A site's number counts its element's sites in the structure's order."], "caution": "The crystal's structure or ground state is in some doubt; see the notes after the results.", "structure": {"cell": {"a": 5.198, "b": 9.618, "c": 8.353}, "sites": [["Ba", "2a", 0, 0.0756, 0], ["Sr", "2a", 0, 0.3314, 0.3726], ["Sr", "2b", 0.5, 0.174, 0.6678], ["Sr", "2b", 0.5, 0.4254, 0.0439], ["Si", "2a", 0, 0.3547, 0.7589], ["Si", "2b", 0.5, 0.1516, 0.2786]], "relaxed_in": "r²SCAN", "starting_structure": "a calculated one from the Alexandria database"}, "values": {"sites": {"Ba": {"Vzz_1e21_V_per_m2": 6.3, "asymmetry": 0.34, "Vzz_axis": "at 17° to its shortest bond (to Si)", "isotope": "137Ba", "quadrupole_coupling_size_MHz": 36.0, "highest_NQR_line_MHz": 18.3}, "Sr1": {"Vzz_1e21_V_per_m2": 2.55, "asymmetry": 0.26, "isotope": "87Sr", "quadrupole_coupling_size_MHz": 18.8, "highest_NQR_line_MHz": 3.11}, "Sr2": {"Vzz_1e21_V_per_m2": 2.33, "asymmetry": 0.31, "isotope": "87Sr", "quadrupole_coupling_size_MHz": 17.2, "highest_NQR_line_MHz": 2.84}, "Sr3": {"Vzz_1e21_V_per_m2": 2.16, "asymmetry": 0.75, "isotope": "87Sr", "quadrupole_coupling_size_MHz": 15.9, "highest_NQR_line_MHz": 2.53}, "Si1": {"Vzz_1e21_V_per_m2": 0.35, "asymmetry": 0.42}, "Si2": {"Vzz_1e21_V_per_m2": -0.83, "asymmetry": 0.59}}}, "ground_state": {"method": "r²SCAN", "program": "dft", "energy_above_hull_meV_per_atom": 4, "magnetic_order": "none"}, "notes_on_the_results": {"notes": ["The remaining notes are on the crystal's structure and ground state.", "In r²SCAN, a gap as narrow as this crystal's is often half the real one, or less."]}, "run_times": {"this_property": ["r²SCAN single point with electric field gradients (12 atoms, 90 k-points): 24 s on 4 vCPUs (AMD EPYC)."]}}